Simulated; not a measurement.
{"formula": "Hf2MoO6", "space_group": "P-1", "property": "band gap and magnetic moments under pressure", "method": {"name": "r²SCAN+U (U = 2.7 eV on Mo), from cells of slightly less and more volume with the shape and atoms relaxed, at 0 K", "program": "our DFT code", "known_error": "In our tests of r²SCAN on nine mostly stiff crystals without moments, the gap's dE/d ln V was on average 1.0 eV from the measured one and its dE/dP 7 meV per GPa, though a soft crystal's error per GPa can be many times that, and those tests say nothing of a magnet's slopes."}, "notes": ["The slopes leave out spin–orbit coupling, which can change them.", "The remaining notes are on the crystal's structure and ground state.", "The gap in r²SCAN+U may be too narrow, but a U on Mo or W can also open a gap in a crystal that is really a metal.", "r²SCAN+U can choose the wrong magnetic order, or give one to a crystal that really has none."], "caution": "Some of these results are doubtful; see the notes after them.", "structure": {"cell": {"a": 3.314, "b": 4.043, "c": 7.915, "alpha": 75.58, "beta": 78.78, "gamma": 89.8}, "sites": [["Hf", "2i", 0.3222, 0.328, 0.3442], ["Mo", "1a", 0, 0, 0], ["O", "2i", 0.1175, 0.7941, 0.7888], ["O", "2i", 0.266, 0.7556, 0.4641], ["O", "2i", 0.4236, 0.7302, 0.1182]], "relaxed_in": "r²SCAN+U (U = 2.7 eV on Mo)", "starting_structure": "a calculated one from the Alexandria database"}, "values": {"gap_slope_with_pressure_meV_per_GPa": -0.5, "gap_slope_with_log_volume_eV": 0.12, "least_direct_gap_slope_with_log_volume_eV": 0.18, "log_moment_slope_with_log_volume": 0.23, "hydrostatic_bulk_modulus_GPa": 235}, "ground_state": {"method": "r²SCAN+U", "program": "our DFT code", "energy_above_hull_meV_per_atom": 76, "band_gap_eV": 1.54, "band_gap_with_spin_orbit_eV": 1.54, "magnetic_order": "ferromagnetic", "kind_of_order_is_decided_in_this_method": false}, "repeats": [{"of": "a calculation under pressure", "report": ["This is VASP's calculation of the response to pressure, in r²SCAN+U, after the crystal was relaxed again.", "Under pressure: with 2% less and more volume (steps of 0.02 in ln V), and the shape and atoms relaxed, in the same magnetic order, the pressure changes by +5.07 and −4.56 GPa, which is a bulk modulus of 241 GPa.", "The r²SCAN+U gap changes by −20 meV when squeezed and by +16 meV when stretched, so dE/d ln V is 0.92 eV and dE/dP is −3.8 meV per GPa.", "The least direct gap changes by −14 meV when squeezed and by +14 meV when stretched, so its dE/d ln V is 0.72 eV and its dE/dP is −3.0 meV per GPa.", "The integral of the spin density's size, which is 0.23 μB per atom, changes by −0.24% when squeezed and by +0.26% when stretched, so d ln m/d ln V is 0.12. The net moment doesn't change.", "To allow for noise, this repeat takes a kink 1.5 times as large as a first run would. It may leave a strained cell's shape less fully relaxed, and doesn't refine its search for the band edges."], "run_times": {"this_calculation": ["The learned potential PET-OMat, finite-difference Hessian to precondition DFT's relaxation, 4 runs (9 atoms): 8 to 11 s each on 4 vCPUs, summing to 37 s."]}}], "notes_on_the_results": {"notes": ["With 2% less and more volume (steps of 0.02 in ln V), and the shape and atoms relaxed, in the same magnetic order, the pressure changes by +4.93 and −4.46 GPa, which is a bulk modulus of 235 GPa. Each 1% of volume changes a by 0.20%, b by 0.53% and c by 0.27%, and the angles too.", "The r²SCAN+U gap changes by −2 meV when squeezed and by +3 meV when stretched, so dE/d ln V is 0.12 eV and dE/dP is −0.5 meV per GPa.", "The least direct gap changes by −3 meV when squeezed and by +4 meV when stretched, so its dE/d ln V is 0.18 eV and its dE/dP is −0.8 meV per GPa.", "The integral of the spin density's size, which is 0.24 μB per atom, changes by −0.45% when squeezed and by +0.47% when stretched, so d ln m/d ln V is 0.23. The net moment doesn't change.", "A slope of under 1 eV in the volume is within the method's error, so even its sign is unsure.", "The remaining notes are on the crystal's structure and ground state.", "The magnetic order is undecided, since the lowest states are too close to rank with confidence.", "The gap depends on the order: in r²SCAN+U and on the same k-points, another state, with opposed spins and no net moment, has a gap that is 0.16 eV wider.", "A U works against bonds between atoms of Mo or W, and favours moments in their place: in our tests with r²SCAN, it removed the pairs of MoO₂'s measured structure, and took the real La₂Mo₂O₇ from 9 to 67 meV per atom above the hull. Here such atoms have moments and lie near enough to bond, so those moments, the structure and any gap may be false, and the crystal may seem more stable than it is."]}, "run_times": {"this_property": ["Our DFT code, r²SCAN+U relaxation in a fixed cell, 11 runs (9 atoms, 384 k-points, spin-polarised): from 22 s (1 step) to 65 s (6 steps) on 16 vCPUs (AMD EPYC), summing to 7.6 min.", "Our DFT code, r²SCAN+U single point with band energies, 3 runs (9 atoms, 384 k-points, bands at 159 k-points, spin-polarised): 20 to 24 s each on 16 vCPUs (AMD EPYC), summing to 66 s.", "Together these used 2.3 vCPU-hours."]}}